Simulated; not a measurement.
{"formula": "CuSeO4", "space_group": "P-1", "property": "phonon spectrum", "method": {"name": "harmonic phonons by finite displacements in r²SCAN", "program": "The DFT code for the forces and phonopy 4.13 for the dynamical matrices, with our own scripts for the force constants, their interpolation and the sums", "known_error": "In our tests of r²SCAN on magnetic insulators, mostly with a U, the highest optical frequency at Γ, without any longitudinal shift, was typically 1% from the measured one and at worst 35% (17 crystals), and the entropy, which lacks the spins' part, up to 22% too low (4). Those tests had phonopy's usual interpolation, and not this one, which hasn't been tested against measurement. It's least sure for the softest sound waves, which it can make too stiff or too soft, and so for the displacements, above all in layers, chains or molecules."}, "notes": ["The force constants are from frozen waves at 8 distinct wavevectors, on a superlattice that is at least 9 Å across. 2 further waves were calculated apart, and the interpolation doesn't use them.", "The LO–TO splitting is from Born charges and ε∞ found by perturbation theory with PBEsol+U, on the crystal as relaxed in PBEsol+U, with a U of 7 eV on Cu, so the longitudinal modes and the highest frequency are less sure than the rest.", "The optical frequencies at Γ are without the shift of the longitudinal modes.", "On a superlattice under 10 Å across the displacements may be off by 5% or more, since it has few of the long waves on which they rest.", "The sums over the modes are given whether or not the crystal survives to each temperature, and leave out anharmonicity, thermal expansion and the spins' part.", "An instability between the calculated wavevectors could be missed, as could a weak one to a uniform strain.", "The Debye temperature is that of a Debye spectrum with the same mean frequency, and can lie far from the usual one, which rests on the sound waves.", "Wavevectors q are in the reciprocal axes of the conventional cell.", "The remaining notes are on the crystal's structure and ground state.", "r²SCAN binds monovalent Cu in oxides too weakly against divalent Cu and the metal, by about 0.1 eV for each Cu atom in our test against measurement. So it makes Cu₂O unstable against CuO and Cu, though the real one is stable.", "r²SCAN can choose the wrong magnetic order, or give one to a crystal that really has none."], "caution": "The crystal's structure or ground state is in some doubt; see the notes after the results.", "structure": {"cell": {"a": 4.811, "b": 5.054, "c": 7.411, "alpha": 70.84, "beta": 85.52, "gamma": 76.93}, "sites": [["Cu", "1a", 0, 0, 0], ["Cu", "1f", 0.5, 0, 0.5], ["Se", "2i", 0.0779, 0.6103, 0.7302], ["O", "2i", 0.1706, 0.2562, 0.7852], ["O", "2i", 0.1859, 0.6977, 0.9051], ["O", "2i", 0.2422, 0.7456, 0.5282], ["O", "2i", 0.2711, 0.2866, 0.295]], "relaxed_in": "r²SCAN", "starting_structure": "a calculated one from the Alexandria database"}, "values": {"has_imaginary_modes": false, "highest_frequency_cm-1": 914, "optical_frequencies_at_gamma_cm-1": [89, 94, 114, 128, 144, 162, 172, 175, 190, 240, 250, 266, 285, 298, 302, 324, 343, 388, 428, 434, 452, 460, 490, 509, 513, 798, 801, 827, 829, 833, 835, 837, 889], "highest_longitudinal_frequency_at_gamma_cm-1": 908, "frequencies_at_zone_boundary_cm-1": {"q = (1/2, 0, 0)": [35, 65, 74, 98, 100, 102, 120, 148, 175, 187, 192, 198, 209, 240, 259, 293, 299, 304, 314, 332, 403, 410, 435, 436, 493, 497, 517, 520, 798, 800, 828, 830, 833, 839, 873, 913], "q = (0, 0, 1/2)": [37, 41, 61, 78, 84, 98, 124, 144, 145, 177, 187, 207, 225, 243, 275, 288, 307, 318, 331, 332, 412, 412, 430, 438, 470, 506, 514, 520, 799, 801, 827, 830, 836, 840, 891, 893], "q = (0, 1/2, 0)": [39, 59, 65, 86, 95, 100, 141, 160, 160, 199, 207, 209, 224, 240, 245, 268, 291, 301, 323, 345, 407, 428, 442, 457, 462, 476, 499, 538, 804, 818, 828, 831, 838, 841, 872, 891], "q = (0, 1/2, 1/2)": [45, 52, 74, 93, 104, 110, 142, 143, 162, 170, 199, 217, 220, 226, 269, 295, 297, 302, 317, 337, 414, 415, 434, 440, 478, 486, 517, 519, 812, 816, 827, 828, 832, 836, 876, 891], "q = (1/2, 1/2, 0)": [50, 67, 88, 99, 111, 134, 148, 156, 161, 170, 191, 210, 218, 220, 255, 278, 287, 295, 312, 340, 426, 427, 434, 434, 492, 494, 510, 522, 801, 815, 829, 830, 836, 848, 881, 895], "q = (1/2, 1/2, 1/2)": [51, 63, 98, 104, 118, 128, 136, 145, 163, 190, 200, 211, 222, 225, 234, 246, 297, 310, 324, 343, 398, 418, 451, 460, 470, 496, 505, 528, 808, 808, 825, 831, 836, 846, 882, 898], "q = (1/2, 0, 1/2)": [52, 61, 65, 70, 91, 133, 145, 148, 150, 175, 190, 195, 235, 243, 255, 261, 299, 306, 323, 345, 405, 410, 440, 451, 460, 497, 521, 528, 799, 800, 827, 828, 839, 847, 870, 911]}, "dispersion_cm-1": {"(ζ, 0, 0)": {"ζ = 0": [0, 0, 0, 89, 94, 114, 128, 145, 162, 172, 177, 196, 242, 262, 266, 285, 298, 302, 324, 343, 388, 428, 436, 460, 460, 490, 510, 524, 798, 801, 827, 829, 835, 835, 889, 905], "ζ = 1/4*": [22, 44, 70, 83, 92, 124, 134, 138, 157, 177, 187, 201, 229, 242, 264, 294, 296, 305, 327, 328, 395, 423, 431, 445, 479, 502, 509, 522, 798, 801, 828, 830, 833, 837, 879, 911], "ζ = 1/2": [35, 65, 74, 98, 100, 102, 120, 148, 175, 187, 192, 198, 209, 240, 259, 293, 299, 304, 314, 332, 403, 410, 435, 436, 493, 497, 517, 520, 798, 800, 828, 830, 833, 839, 873, 913]}, "(0, ζ, 0)": {"ζ = 0": [0, 0, 0, 89, 94, 114, 128, 146, 162, 172, 176, 190, 248, 259, 266, 285, 299, 302, 324, 343, 388, 428, 452, 460, 460, 490, 510, 513, 801, 821, 827, 831, 834, 835, 889, 889], "ζ = 1/4*": [32, 37, 67, 97, 103, 123, 124, 129, 155, 175, 194, 199, 229, 242, 278, 287, 297, 299, 325, 340, 404, 419, 435, 459, 464, 493, 503, 526, 802, 819, 828, 832, 835, 837, 880, 891], "ζ = 1/2": [39, 59, 65, 86, 95, 100, 141, 160, 160, 199, 207, 209, 224, 240, 245, 268, 291, 301, 323, 345, 407, 428, 442, 457, 462, 476, 499, 538, 804, 818, 828, 831, 838, 841, 872, 891]}, "(0, 0, ζ)": {"ζ = 0": [0, 0, 0, 89, 94, 114, 128, 144, 162, 172, 176, 191, 246, 250, 266, 285, 298, 319, 324, 344, 388, 428, 442, 452, 460, 490, 511, 529, 799, 801, 827, 833, 835, 837, 889, 897], "ζ = 1/4*": [23, 27, 39, 79, 96, 106, 132, 140, 151, 175, 184, 197, 237, 244, 277, 279, 304, 319, 325, 340, 396, 427, 435, 442, 465, 499, 510, 526, 799, 801, 827, 831, 835, 838, 890, 895], "ζ = 1/2": [37, 41, 61, 78, 84, 98, 124, 144, 145, 177, 187, 207, 225, 243, 275, 288, 307, 318, 331, 332, 412, 412, 430, 438, 470, 506, 514, 520, 799, 801, 827, 830, 836, 840, 891, 893]}}, "density_of_states": {"bin_width_cm-1": 50, "percent_of_modes": [3, 9, 10, 10, 8, 7, 9, 1, 10, 6, 6, 0, 0, 0, 0, 1, 16, 5, 1]}, "mean_frequency_cm-1": 394, "mean_frequency_by_element_cm-1": {"Cu": 205, "Se": 332, "O": 457}, "debye_temperature_of_the_mean_frequency_K": 756, "widest_gap_cm-1": 259, "branch_groups": [{"branches": 20, "range_cm-1": [0, 345], "kinetic_energy_percent": {"O": 53, "Cu": 27, "Se": 21}}, {"branches": 8, "range_cm-1": [388, 538], "kinetic_energy_percent": {"O": 83}}, {"branches": 6, "range_cm-1": [797, 848], "kinetic_energy_percent": {"O": 87, "Se": 13}}, {"branches": 2, "range_cm-1": [870, 914], "kinetic_energy_percent": {"O": 81, "Se": 19}}], "zero_point_energy_meV_per_atom": 73.3, "vibrational_free_energy_meV_per_atom": {"50 K": 73, "100 K": 71, "200 K": 60, "298 K": 43, "600 K": -46, "1000 K": -217}, "vibrational_entropy_J_per_K_mol_atoms": {"50 K": 2.1, "100 K": 6.1, "200 K": 14.0, "298 K": 20.5, "600 K": 34.9, "1000 K": 46.9}, "isochoric_heat_capacity_J_per_K_mol_atoms": {"50 K": 3.7, "100 K": 8.3, "200 K": 14.5, "298 K": 18.1, "600 K": 22.6, "1000 K": 24.0}, "isochoric_specific_heat_at_298_K_J_per_g_K": 0.527, "mean_on_site_force_constant_N_per_m": {"Cu": 223, "Se": 878, "O": 266}, "rms_displacement_along_one_axis_at_298_K_Å": {"Cu": 0.11, "Se": 0.098, "O": 0.13}, "rms_displacement_along_one_axis_at_0_K_Å": {"Cu": 0.045, "Se": 0.038, "O": 0.064}, "rms_displacement_by_axis_at_298_K_Å": {"Cu": {"a": 0.105, "b": 0.106, "c": 0.123}, "Se": {"a": 0.092, "b": 0.093, "c": 0.113}, "O": {"a": 0.122, "b": 0.135, "c": 0.143}}}, "ground_state": {"method": "r²SCAN", "program": "dft", "energy_above_hull_meV_per_atom": 21, "magnetic_order": "antiferromagnetic"}, "notes_on_the_results": {"notes": ["For the interpolation, each force constant, apart from the dipoles' part, which is summed by Ewald's method, is shared among its pair's periodic images, with weights that fall as the seventh power of their distance, and the shares are then adjusted to meet Born and Huang's conditions of rotational invariance and zero stress. That leaves the modes at the superlattice's own wavevectors as they were calculated.", "Calculated apart, the lowest mode is 30 cm⁻¹ at q = (0, 1/4, 1/2), where the interpolation gives 32, and 19 cm⁻¹ at q = (1/8, −1/8, 0), where the interpolation gives 21.", "The zone's boundary is listed only where a wave doubles the cell. The softest mode there has 45% of its kinetic energy on Se, 38% on O and 17% on Cu. O moves furthest.", "The forces are those of its calculated antiferromagnetic order at 0 K.", "The dispersion's lines are in the reciprocal axes of the conventional cell, and run from Γ up to the wave that doubles the primitive cell. A point with * is interpolated, which is least sure for the lowest branches, and can make a real mode imaginary, or an imaginary one real. At ζ = 0 the longitudinal modes have their shift for that direction. On a superlattice under 10 Å across, a low mode with * can be off by half or more, as one was in our test of HfVGe.", "The remaining notes are on the crystal's structure and ground state.", "The crystal lies 21 meV per atom above another structure of this formula, one from the Materials Project in space group Pnma.", "Without a U, the gap in r²SCAN of a compound with moments on an open d shell can be several times too narrow."]}, "run_times": {"this_property": ["r²SCAN single point, 218 runs (spin-polarised): from 16 s (24 atoms, 96 k-points) to 10 min (192 atoms, 12 k-points) on 16 vCPUs, summing to 5.8 h.", "PBEsol+U single point, 4 runs (24 atoms, spin-polarised): from 17 s (16 k-points, light settings) to 43 s (30 k-points) on 4 vCPUs (Intel Xeon), summing to 1.9 min.", "PBEsol+U single point (24 atoms, 135 k-points, spin-polarised): 12 s on 16 vCPUs (AMD EPYC).", "PBEsol+U search for the lowest filling of the orbitals, 2 runs (24 atoms, 12 k-points, spin-polarised, light settings): 22 to 36 s each on 4 vCPUs (Intel Xeon).", "PBEsol+U relaxation (24 atoms, 30 k-points, spin-polarised, 7 steps): 27 s on 16 vCPUs (Intel Xeon).", "PBEsol+U single point with band energies, 3 runs (24 atoms, 135 k-points, spin-polarised): from 26 s (bands at 38 k-points) to 92 s (bands at 138 k-points) on 16 vCPUs (Intel Xeon), summing to 2.6 min.", "PBEsol+U DFPT permittivity and Born charges with their ground state (24 atoms, 60 k-points, further k-points of its own for the field's response, spin-polarised): 2.3 min on 16 vCPUs (Intel Xeon).", "phonopy, phonon spectrum and thermal properties from given force constants (12 atoms): 7 s on 4 vCPUs (AMD EPYC).", "phonopy, phonon spectrum and thermal properties from given force constants (12 atoms): 30 s on 1 vCPU (Intel Xeon).", "phonopy, phonon density of states from given force constants (12 atoms): 12 s on 1 vCPU (Intel Xeon).", "phonopy, phonon dispersion from given force constants (12 atoms): 1 s on 1 vCPU (Intel Xeon).", "Together these used 95 vCPU-hours."]}}